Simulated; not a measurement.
{"series": "Ru(acac)2* → Ru(acac)* + acac* (acac is acetylacetonate, C5H7O2), on the clean faces of conductors", "what_changes": "the face", "about": "These values are gathered from the members' own records, and the series may have further members that aren't given here. A pair of members is compared in the methods that have both. The methods disagree on it if two put it in opposite orders, each by more than any stated margin, and it's otherwise too close to tell if one is within that margin. Signs are counted likewise. A percentage is null where the mean size is within the margin. Agreement between methods doesn't show that they're right.", "quantities": [{"quantity": "the reaction's energy, in eV", "methods_and_checks": ["Plane-wave PAW DFT. rev-vdW-DF2 made the structures and vibrations, from starts that learned potentials proposed, and r²SCAN+rVV10, optB88-vdW and RPBE are single points on those structures. optB88-vdW is close kin to rev-vdW-DF2, so their agreement shows little, and RPBE has no dispersion, so it binds large fragments too weakly. A star marks what is adsorbed. Each fragment is alone in its cell on a clean face, where a film that grows is crowded and rough. Energies are electronic, with no zero-point energy unless they say so. Against 9 binding energies of H, O and small molecules on Ru, Rh and Ir, derived from measurements, the mean absolute error was 0.33 eV (29% of the mean size) in rev-vdW-DF2, 0.49 (43%) in r²SCAN+rVV10, 0.33 (29%) in optB88-vdW and 0.29 (25%) in RPBE. In rev-vdW-DF2, all of them were too strong. RPBE's error is mostly that of NH₃ and two alkanes, which it binds too weakly or not at all. In rev-vdW-DF2, 7 differences between them of over 0.2 eV (0.61 on average) were 25% off, and 100% had the right sign. So rev-vdW-DF2 missed our pass mark (0.2 eV and 25%, with differences under 50% off and 85% right in sign). Trends between faces are barely tested. No measured case had a halogen, a precursor or a large ligand, or was on Mo or a compound. In all 26 whole reactions that were checked against tabulated enthalpies (of metal halides, carbonyls and RuO₄), all four methods put the way from the gaseous precursor to the film too far uphill, by a mean 1.6 to 1.9 eV a molecule (47% to 57% of the mean size). Their spread doesn't show this error, and how it's shared among the steps is unknown."], "members": [{"member": "CsCl-type RuSi(110)", "rev-vdW-DF2": 0.38, "r²SCAN+rVV10": 0.51, "optB88-vdW": 0.32, "RPBE": -0.53}, {"member": "Ru(0001)", "rev-vdW-DF2": 0.21, "r²SCAN+rVV10": 0.33, "optB88-vdW": 0.1, "RPBE": -1.0}, {"member": "Ru(10-11)", "rev-vdW-DF2": -0.66, "r²SCAN+rVV10": -0.68, "optB88-vdW": -0.65, "RPBE": -0.77}, {"member": "Ru(10-15)", "rev-vdW-DF2": -0.37, "r²SCAN+rVV10": -0.36, "optB88-vdW": -0.37, "RPBE": -0.48}, {"member": "RuAl(100)", "rev-vdW-DF2": 0.44, "r²SCAN+rVV10": 0.81, "optB88-vdW": 0.41, "RPBE": 0.11}, {"member": "RuAl(110)", "rev-vdW-DF2": -0.2, "r²SCAN+rVV10": -0.09, "optB88-vdW": -0.22, "RPBE": -0.45}]}, {"quantity": "the barrier, as the rise from the reactants to the highest of them, the top and the products, in eV"}]}